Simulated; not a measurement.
{"formula": "Cr3CoN", "space_group": "Cmcm", "property": "magnetic ground state among collinear orders", "method": {"name": "r²SCAN", "program": "our DFT code", "known_error": "On metals of V to Ni other than oxides and halides in our tests, it told rightly whether a magnet has a net moment or is an antiferromagnet in 82 of 96, made strong magnets' net moments 14% too large on average, and gave moments to 13 of 22 that have no magnetic order. Its competing phases and elements may have used any of our builds. Put on one zero, their energies agreed within 0.13 meV per atom in nine of ten, but about one magnetic run in fifty ended in another state."}, "notes": ["The moments are spins alone, and a site's is that within a sphere whose radius is about 0.4 of its atom's shortest bond.", "A label such as Cr1 counts that element's sites, in the structure's order.", "Plain r²SCAN's moments in the antiferromagnetic metals that we tested were about right where the measured ones are large, but 1 to 2 μB too high where those are about 2 μB or less. Plain r²SCAN also gives moments, small or large, to many metals that have no magnetic order.", "r²SCAN puts the magnetic metals Cr, Fe and Co too low in energy beside many of their compounds, so this crystal's energy above the hull may be too high."], "caution": "Some of these results are doubtful; see the notes after them.", "values": {"magnetic_order": "antiferromagnetic", "kind_of_order_is_decided_in_this_method": true, "net_moment_μB_per_formula_unit": 0.0, "site_moments_μB": {"Cr1": [2.26, -2.26], "Cr2": [1.88, -1.88], "Co": [1.3, -1.3]}, "list_of_orders": [{"order": "the ground state's order (spins opposed in half of the Co–Cr2 pairs at 2.47 Å, none at 2.50 Å, half of the Co–Cr1 pairs at 2.63 Å, none of the Cr2–Cr2 pairs at 2.91 Å, all of the Cr1–Cr1 pairs at 3.98 Å and all of the Cr2–Cr2 pairs at 3.99 Å)", "energy_meV_per_magnetic_atom": -214}, {"order": "spins opposed in half of the Co–Cr2 pairs at 2.47 Å, none at 2.50 Å, half of the Co–Cr1 pairs at 2.63 Å, all of the Cr2–Cr2 pairs at 2.91 Å, none of the Cr1–Cr1 pairs at 3.98 Å and none of the Cr2–Cr2 pairs at 3.99 Å", "energy_meV_per_magnetic_atom": -161}, {"order": "spins opposed in all of the Co–Cr2 pairs at 2.47 Å, none at 2.50 Å, all of the Co–Cr1 pairs at 2.63 Å, all of the Cr2–Cr2 pairs at 2.91 Å, all of the Cr1–Cr1 pairs at 3.98 Å and all of the Cr2–Cr2 pairs at 3.99 Å", "energy_meV_per_magnetic_atom": -145}, {"order": "parallel spins (1.2 to 1.7 μB on Cr)", "energy_meV_per_magnetic_atom": 0}, {"order": "Co opposed to Cr (spins opposed in all of the Co–Cr2 pairs at 2.47 Å, all at 2.50 Å, all of the Co–Cr1 pairs at 2.63 Å, none of the Cr2–Cr2 pairs at 2.91 Å, none of the Cr1–Cr1 pairs at 3.98 Å and none of the Cr2–Cr2 pairs at 3.99 Å) (1.5 μB on Cr)", "energy_meV_per_magnetic_atom": 49}]}, "structure": {"cell": {"a": 2.724, "b": 10.288, "c": 7.872}, "sites": [["Cr", "4c", 0, 0.0292, 0.25], ["Cr", "8f", 0, 0.361, 0.0343], ["Co", "4c", 0, 0.7482, 0.25], ["N", "4a", 0, 0, 0]], "relaxed_in": "r²SCAN", "starting_structure": "a calculated one from the Alexandria database"}, "ground_state": {"method": "r²SCAN", "program": "our DFT code", "energy_above_hull_meV_per_atom": 238}, "repeats": [{"of": "relaxation and ground state", "report": ["It gave no result. It was stopped before it finished."], "run_times": {"this_calculation": ["VASP, r²SCAN single point, 28 runs (10 atoms, light settings): from 7.6 min (81 k-points, spin-polarised) to 3.5 h (320 k-points, spin-polarised) on 4 vCPUs, summing to 23 h.", "VASP, r²SCAN single point, 42 runs (spin-polarised): from 6.2 min (10 atoms, 320 k-points, light settings) to 3.2 h (20 atoms, 160 k-points, light settings) on 16 vCPUs, summing to 23 h.", "The learned potential PET-OMat, finite-difference Hessian to precondition DFT's relaxation, 16 runs: from 8 s to 11 s (both of those: 10 atoms) on 4 vCPUs, summing to 2.6 min.", "VASP, r²SCAN relaxation, 13 runs (spin-polarised): from 12 min (10 atoms, 180 k-points, 2 steps) to 4.5 h (10 atoms, 180 k-points, 10 steps) on 16 vCPUs, summing to 19 h.", "VASP, r²SCAN relaxation, 2 runs (20 atoms, 100 k-points, spin-polarised): 2.7 h (8 steps) and 6.3 h (17 steps) on 32 vCPUs.", "VASP, r²SCAN single point, with its SCF unconverged (10 atoms, 320 k-points, spin-polarised, light settings): 1.8 h on 16 vCPUs (Intel Xeon).", "VASP, check of an input that wasn't run, unfinished: 2 s on 16 vCPUs (Intel Xeon).", "Together these used 1080 vCPU-hours."]}}], "notes_on_the_results": {"notes": ["By their coarse meshes of k-points, the list's energies can be several meV off.", "Another structure of this formula, one built by analogy with a form of Cr₃IrN, in space group P-4m2, lies 20 meV per atom below the crystal.", "Spins are opposed in half of the Co–Cr2 pairs at 2.47 Å and in none at 2.50 Å. The pairs that N bridges at over 140° are Cr–N–Cr at 3.98 Å (180°), all opposed.", "This is the lowest state found from 76 collinear starts. The list's distances and energies, per Cr or Co atom, are from rougher runs with fewer k-points, on one structure close to the final one. With the two compared states relaxed and with the full k-points, this state lies 82 meV per Cr or Co atom below the state that parallel spins led to. Some spins of a parallel start turned over by themselves, so there is no relaxed parallel state to compare with. The list leaves out further states, from −121 up.", "In its magnetic order, a distortion strains the crystal by up to 0.6% and shifts atoms by up to 0.05 Å, which is averaged out in the structure that is given. Before that averaging, Cr2 has 2 N at 1.97 and 2.02 Å."]}}